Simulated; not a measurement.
{"formula": "AcFeN3", "space_group": "C2/m", "property": "magnetic ground state among collinear orders", "method": {"name": "r²SCAN", "program": "dft", "known_error": "On insulators without a U in our tests, it told rightly whether a magnet has a net moment or is an antiferromagnet in 124 of 135, missed measured ordered moments by 0.4 μB on average, and gave an order to 9 of 22 that really have none."}, "notes": ["The moments are spins alone, and a site's is that within a sphere whose radius is about 0.4 of its atom's shortest bond.", "A label such as N1 counts that element's sites, in the structure's order.", "The values with spin–orbit coupling rest on a further run, with no atom moved and the spins started along c. All the others leave it out."], "caution": "Some of these results are doubtful; see the notes after them.", "structure": {"cell": {"a": 11.041, "b": 4.203, "c": 7.456, "beta": 99.78}, "sites": [["Fe", "4i", 0.0372, 0, 0.1523], ["Ac", "4i", 0.3234, 0, 0.2234], ["N", "4i", 0.1014, 0, 0.376], ["N", "4i", 0.128, 0, 0.9653], ["N", "4i", 0.1538, 0, 0.5306]], "relaxed_in": "r²SCAN", "starting_structure": "a calculated one from the Alexandria database"}, "values": {"magnetic_order": "antiferromagnetic", "kind_of_order_is_decided_in_this_method": true, "net_moment_μB_per_formula_unit": 0.0, "site_moments_μB": {"Fe": [1.75, -1.75], "N1": [0.09, -0.09], "N3": [0.15, -0.15]}, "with_spin_orbit": {"sizes_of_spin_moments_μB": {"Fe": 1.75, "N": {"from": 0.01, "to": 0.15}}}, "without_it_on_the_same_k_points": {"sizes_of_spin_moments_μB": {"Fe": 1.75, "N": {"from": 0.01, "to": 0.15}}}, "list_of_orders": [{"order": "the ground state's order (spins opposed in all of the Fe–Fe pairs at 2.26 Å, all at 4.21 Å, all at 5.37 Å and half at 5.91 Å)", "energy_meV_per_magnetic_atom": -202}, {"order": "spins opposed in all of the Fe–Fe pairs at 2.26 Å, all at 4.21 Å, none at 5.37 Å and half at 5.91 Å", "energy_meV_per_magnetic_atom": -194}, {"order": "spins opposed in all of the Fe–Fe pairs at 2.26 Å, none at 4.21 Å, all at 5.37 Å and none at 5.91 Å", "energy_meV_per_magnetic_atom": -194}, {"order": "spins opposed in all of the Fe–Fe pairs at 2.26 Å, none at 4.21 Å, all at 5.37 Å and all at 5.91 Å", "energy_meV_per_magnetic_atom": -193}, {"order": "parallel spins (1.3 μB on Fe)", "energy_meV_per_magnetic_atom": 0}]}, "ground_state": {"method": "r²SCAN", "program": "dft", "energy_above_hull_meV_per_atom": 163}, "notes_on_the_results": {"notes": ["By their coarse meshes of k-points, the list's energies can be several meV off.", "Spins are opposed in all of the Fe–Fe pairs at 2.28 Å.", "This is the lowest state found from 19 collinear starts. The list's distances and energies, per Fe, are from rougher runs with fewer k-points, on the structure relaxed from parallel spins. With the two compared states relaxed and with the full k-points, this state lies 211 meV per Fe below parallel spins. The list leaves out further states, from −184 up.", "In its magnetic order, a distortion strains the crystal by up to 1.0% and shifts atoms by up to 0.03 Å, which is averaged out in the structure that is given.", "Without a U, the gap in r²SCAN of a compound with moments on an open d shell can be several times too narrow."]}}